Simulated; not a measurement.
{"formula": "NbPtGa", "space_group": "F-43m", "property": "Seebeck coefficient against doping and temperature", "of": {"carriers": "holes"}, "method": {"name": "Boltzmann equation at a constant relaxation time, on HSE06's bands with spin–orbit coupling, as our own script fitted them to its levels and r²SCAN's", "program": "The DFT code and BoltzTraP2 26.3.1", "known_error": "In our tests on 16 doped crystals with gaps under 1 eV in r²SCAN, it missed 66 measured coefficients by 20 μV/K in the median, and nine in ten by under 70."}, "notes": ["BoltzTraP2 interpolated the bands from 157 k-points that symmetry leaves distinct, and misses further points near the edges by about 1 meV.", "In an intermetallic compound of a transition metal, HSE06 can make the gap far too wide.", "Each mass is that of one parabolic band with as many holes and the same conductivity or Seebeck coefficient. Those are of the holes alone, and count the undoped crystal's own among them.", "While one sign of carrier conducts, the coefficient depends on how the relaxation time changes with energy, and not on its length. The second set of values has scattering in proportion to the density of states, which in doped crystals missed measurements by more, nearly always falling short, and sometimes had the wrong sign.", "Doping only moves the Fermi level in the static crystal's bands, which is crude at 10²¹ per cm³. Phonon drag and polarons are left out, and whether the crystal can be so doped or so heated isn't calculated.", "The remaining notes are on the crystal's structure and ground state.", "In an intermetallic compound, boride, carbide or silicide of a transition metal, the gap in r²SCAN can be too wide as well as too narrow.", "With spin–orbit coupling a gap in r²SCAN is usually too narrow, so it needn't be nearer the real one than the gap without."], "caution": "Some of these results are doubtful; see the notes after them.", "structure": {"cell": {"a": 6.027}, "sites": [["Nb", "4a", 0, 0, 0], ["Pt", "4c", 0.25, 0.25, 0.25], ["Ga", "4b", 0.5, 0.5, 0.5]], "relaxed_in": "r²SCAN", "starting_structure": "a calculated one from the Alexandria database"}, "values": {"net_doping_per_cm3": [1e+18, 1e+19, 1e+20, 1e+21], "seebeck_coefficient_microvolt_per_K": {"300 K": [422, 236, 123, 55], "600 K": [587, 394, 228, 100], "900 K": [564, 481, 295, 136]}, "seebeck_coefficient_with_scattering_by_density_of_states_microvolt_per_K": {"300 K": [345, 158, 20, 24], "600 K": [458, 264, 95, 42], "900 K": [374, 344, 164, 58]}, "conductivity_over_relaxation_time_1e18_per_ohm_m_s": {"300 K": [0.1, 1.0, 8.0, 61], "600 K": [0.08, 0.79, 7.2, 58], "900 K": [0.075, 0.66, 6.3, 53]}, "undoped_seebeck_coefficient_microvolt_per_K": {"600 K": -132, "900 K": -68}, "undoped_seebeck_coefficient_with_scattering_by_density_of_states_microvolt_per_K": {"600 K": -279, "900 K": -257}, "undoped_conductivity_over_relaxation_time_1e18_per_ohm_m_s": {"600 K": 0.001, "900 K": 0.04}, "undoped_carriers_of_each_sign_per_cm3": {"600 K": 5300000000000000.0, "900 K": 2.5e+17}, "fermi_level_below_the_valence_band_top_eV": {"300 K": [-0.06, 0.01, 0.11, 0.27], "600 K": [-0.2, -0.08, 0.06, 0.26], "900 K": [-0.37, -0.2, -0.01, 0.23]}, "conductivity_mass_in_electron_masses": {"300 K": [0.27, 0.28, 0.35, 0.46], "600 K": [0.35, 0.36, 0.39, 0.49], "900 K": [0.43, 0.43, 0.45, 0.53]}, "seebeck_mass_in_electron_masses": {"300 K": [0.57, 0.6, 1.0, 1.9], "600 K": [1.0, 1.1, 1.3, 1.8], "900 K": [1.4, 1.4, 1.5, 1.8]}, "highest_power_factor_over_relaxation_time_1e10_W_per_m_K2_s": {"300 K": 22, "600 K": 60, "900 K": 98}, "doping_at_that_power_factor_per_cm3": {"300 K": 4e+20, "600 K": 6e+20, "900 K": 8e+20}, "seebeck_coefficient_at_that_power_factor_microvolt_per_K": {"300 K": 89, "600 K": 125, "900 K": 148}, "with_a_coefficient_of_at_least_100_microvolt_per_K": {"highest_power_factor_over_relaxation_time_1e10_W_per_m_K2_s": {"300 K": 21}, "doping_at_that_power_factor_per_cm3": {"300 K": 3e+20}, "seebeck_coefficient_at_that_power_factor_microvolt_per_K": {"300 K": 101}}, "gap_of_these_bands_eV": 0.92}, "ground_state": {"method": "r²SCAN", "program": "dft", "energy_above_hull_meV_per_atom": 0, "magnetic_order": "none"}, "notes_on_the_results": {"notes": ["The bands are r²SCAN's, corrected by a fit to HSE06's own levels at 58 k-points. Near the edges the fit misses a point that is left out of it by about 3 meV, on average.", "The bands have a gap of 0.92 eV, against a gap of 0.59 eV in r²SCAN with spin–orbit coupling.", "Within 0.3 eV of their top, the valence bands have maxima at X (3 valleys). Valleys with a barrier of under 15 meV between them count as one.", "The undoped crystal's own electrons and holes change the coefficient by 10 μV/K or more up to 10¹⁸ per cm³ at 900 K, and the second set's often at heavier doping and lower temperature too. Those values hang on the gap, and on giving electrons and holes the same relaxation time.", "The undoped values hang on the gap, and the coefficient above all on the assumption that electrons and holes have the same relaxation time. At 600 K they hold only for a perfect crystal, since a real one's defects can outnumber so few carriers. At 300 K the gap is too wide for the sums to give them.", "The highest power factor is sought among the dopings of 10¹⁷ to 10²¹ per cm³ that give the coefficient the carriers' own sign, and leave the Fermi level within 0.5 eV of the gap. At 300 K its coefficient is under 100 μV/K in size, so the carriers' own conduction of heat would leave a poor thermoelectric."]}, "run_times": {"this_property": ["r²SCAN+SOC single point with band energies, 5 runs (3 atoms, 7×7×7 k-mesh): from 11 s (bands at 10 k-points) to 23 s (bands at 94 k-points) on 4 vCPUs (Intel Xeon), summing to 84 s.", "Gaussian-process model of a hybrid's correction to the bands, 3 runs: 2 s each on 4 vCPUs (AMD EPYC), summing to 6 s.", "HSE06+SOC single point with band energies, 2 runs (3 atoms, 5×5×5 k-mesh, light settings): 53 s (bands at 28 k-points) and 58 s (bands at 20 k-points) on 16 vCPUs (Intel Xeon).", "BoltzTraP2, band interpolation and Boltzmann transport (3 atoms, 10 bands, 157 irreducible k-points): 21 s on 4 vCPUs (AMD EPYC).", "BoltzTraP2, band interpolation and search for valleys (3 atoms, 10 bands, 157 irreducible k-points): 20 s on 4 vCPUs (AMD EPYC).", "Together these used 38 vCPU-minutes."]}}